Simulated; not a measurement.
{"formula": "Li2TiCl6", "space_group": "R-3", "property": "spin–orbit splittings at the band edges", "method": {"name": "r²SCAN with spin–orbit coupling", "program": "dft", "known_error": "In our tests on 11 semiconductors with no atom heavier than tellurium, r²SCAN's split-off energies were typically 5% under the measured ones (in Carrier and Wei, arXiv:cond-mat/0403409), while its gaps are usually too narrow, and its spin splittings have had only one test against measurement (Sakano et al., arXiv:1205.3005)."}, "notes": ["The bands, and so the gap, were made self-consistent with spin–orbit coupling, with no atom moved.", "The crystal has an inversion, which with time reversal keeps every level twofold, so no band's spins are split.", "Coordinates of k are in the reciprocal axes of the conventional cell.", "The remaining notes are on the crystal's structure and ground state.", "The gap of a halide in r²SCAN+rVV10 is typically 25 to 35% too narrow, by our tests."], "caution": "Some of these results are doubtful; see the notes after them.", "values": {"r²SCAN_gap_without_the_coupling_eV": 2.41, "r²SCAN_gap_with_the_coupling_eV": 2.39, "valence_top_at": "Γ", "conduction_bottom_at": "zone-boundary point k = (0.5, 0, 0.5)", "valence_spin_splitting_meV": 0, "valence_spin_splitting_coefficient_α_eV_Å": 0, "conduction_spin_splitting_meV": 0, "conduction_spin_splitting_coefficient_α_eV_Å": 0}, "structure": {"cell": {"a": 6.157, "c": 17.191}, "sites": [["Li", "6c", 0, 0, 0.3324], ["Ti", "3a", 0, 0, 0], ["Cl", "18f", 0.0023, 0.3131, 0.0788]], "relaxed_in": "r²SCAN+rVV10", "starting_structure": "a calculated one, made by putting other elements into a structure from the Materials Project or the Crystallography Open Database and relaxing it with the learned potential PET-OMat"}, "ground_state": {"method": "r²SCAN+rVV10", "program": "dft", "energy_above_hull_meV_per_atom": 0, "magnetic_order": "none"}, "notes_on_the_results": {"notes": ["Without the coupling, the valence edge at Γ has three levels within 167 meV. With it, the second pair of levels there lies 140 meV lower than the first, and the third 250 meV lower. The closest fit to one threefold level has a split-off energy of 138 meV. That doesn't count as a value, since without the coupling another level lies only 239 meV beyond them, and may be among those pairs.", "Without the coupling, the conduction edge at the zone-boundary point k = (0.5, 0, 0.5) has three levels within 290 meV. With it, the second pair of levels there lies 126 meV higher than the first, and the third 294 meV higher. The closest fit to one threefold level has a split-off energy of 36 meV. That doesn't count as a value, since unrelated levels can fit so small an energy by chance."]}, "run_times": {"this_property": ["r²SCAN single point, 2 runs (9 atoms): 9 s (4×4×4 k-mesh) and 15 s (6×6×6 k-mesh) on 4 vCPUs (Intel Xeon).", "r²SCAN single point with band energies, 3 runs (9 atoms, 4×4×4 k-mesh): from 11 s (bands at 15 k-points) to 20 s (bands at 68 k-points) on 4 vCPUs (Intel Xeon), summing to 46 s.", "r²SCAN+SOC single point with band energies (9 atoms, 4×4×4 k-mesh, with a search for the band edges over many further k-points): 8 s on 16 vCPUs (Intel Xeon).", "Together these used 6.8 vCPU-minutes."]}}